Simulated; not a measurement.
{"formula": "La2SiO5", "space_group": "P2_1/c", "property": "point defect", "of": {"defect": "interstitial Si"}, "method": {"name": "HSE06 supercell at one k-point, with the atoms held where r²SCAN left them after a search in PBEsol, and corrected for its size", "program": "VASP 6.6.1, with our DFT code for the band gap and the permittivities, and pydefect 0.10.1 for the correction", "known_error": "This sort of defect wasn't checked systematically, but donors' levels deeper than 0.1 eV were 0.3 eV from measured ones on average, and anion vacancies' 0.5 eV."}, "notes": ["Charges from +4 to −4 were calculated, in a supercell of 64 atoms whose images lie 9.7 Å apart. There, at one mean-value k-point, away from Γ, VASP relaxed 30 defect structures with PBEsol, and then, with r²SCAN, the best at each charge that the defect held. A relaxation stops, often at its first step in the second functional, once it is predicted to gain under 4 meV more in the first or 8 meV in the second, and that gain is counted. One that runs out of steps may have up to 50 meV left. The size correction (after Kumagai and Oba) uses a static permittivity of 13.3 to 15.9 by axis.", "Only its likeliest places were calculated, so a lower one may have been missed. Only the nearest neighbours are listed, so longer bonds may be left out.", "The remaining notes are on the crystal's structure and ground state.", "The gap in r²SCAN is typically 20 to 30% too narrow, by our tests."], "caution": "Some of these results are doubtful; see the notes after them.", "structure": {"cell": {"a": 9.307, "b": 7.591, "c": 7.023, "beta": 108.86}, "sites": [["La", "4e", 0.0106, 0.125, 0.233], ["La", "4e", 0.3895, 0.1566, 0.0947], ["Si", "4e", 0.299, 0.5755, 0.0421], ["O", "4e", 0.112, 0.1269, 0.9531], ["O", "4e", 0.1207, 0.6313, 0.9944], ["O", "4e", 0.2916, 0.0725, 0.3674], ["O", "4e", 0.3656, 0.0372, 0.7515], ["O", "4e", 0.4087, 0.7412, 0.0529]], "relaxed_in": "r²SCAN", "starting_structure": "a calculated one from the Materials Project"}, "values": {"host_band_gap_eV": 6.24, "stable_charges": [4, 2, 0, -2, -4], "transition_levels": [{"charges": "+4/+2", "above_valence_band_eV": 3.58, "below_conduction_band_eV": 2.66}, {"charges": "+2/0", "above_valence_band_eV": 4.12, "below_conduction_band_eV": 2.11}, {"charges": "0/-2", "above_valence_band_eV": 4.35, "below_conduction_band_eV": 1.88}, {"charges": "-2/-4", "above_valence_band_eV": 5.76, "below_conduction_band_eV": 0.48}]}, "ground_state": {"method": "r²SCAN", "program": "our DFT code", "energy_above_hull_meV_per_atom": 0, "magnetic_order": "none"}, "notes_on_the_results": {"notes": ["VASP then ran HSE06 on nine of the defect's structures and on the perfect cell, with the atoms held. Those are the states that were stable in r²SCAN or might become so, and the hybrid hasn't tested any other charge. The valence-band top is the perfect cell's highest level, moved by r²SCAN's step from its k-point to the true top, and the gap of 6.2 eV is HSE06's by our DFT code.", "As the Fermi level rises through the gap, the defect's charge goes from +4 to +2, then 0, then −2, then −4. (+4/+2) lies 3.58 eV above the valence-band top and 2.66 eV below the conduction-band bottom. It takes more than one electron at once (negative U), and there the charge +3 lies 1.02 eV higher. (+2/0) lies 4.12 eV above the valence-band top and 2.11 eV below the conduction-band bottom. It takes more than one electron at once (negative U), and there the charge +1 lies 0.12 eV higher. (0/−2) lies 4.35 eV above the valence-band top and 1.88 eV below the conduction-band bottom. It takes more than one electron at once (negative U), and there the charge −1 lies 0.25 eV higher. (−2/−4) lies 5.76 eV above the valence-band top and 0.48 eV below the conduction-band bottom. It takes more than one electron at once (negative U), and there the charge −3 lies 0.22 eV higher.", "Counting from the valence-band top, the study from r²SCAN's energies, in the same gap, has (+4/+2) at 3.53 eV; (+2/0) at 4.04 eV; (0/−2) at 4.29 eV; (−2/−4) at 5.65 eV.", "At a charge of +2, it has 3 O at 1.69 to 1.77 Å, and 2 O atoms have moved 0.6 to 0.7 Å towards it. At a charge of 0, it has 2 O at 1.81 Å. At a charge of +4, it has 4 O at 1.60 to 1.68 Å, and one La atom has moved 1.2 Å away from it. At a charge of −2, it has 1 O at 1.80 Å, and 2 O atoms have moved 0.9 to 1.1 Å away from it. At a charge of −4, it has 2 Si at 2.32 to 2.39 Å, 2 O at 2.72 to 2.75 Å and 4 La at 2.90 to 3.24 Å, and one O atom has moved 1.4 Å away from it.", "Much of the conduction-band bottom lies on La, whose 4f levels r²SCAN misplaces, so the defect's levels are less sure than usual.", "HSE06 often makes so wide a gap too narrow, by a few tenths of an eV or, in the widest, by over 2 eV, so levels may lie further from one edge or both than is given, and one just inside the true gap may be missed.", "The remaining notes are on the crystal's structure and ground state.", "Learned potentials relaxed some other structures of this formula and put them higher, and DFT didn't calculate them, so one may still be lower."]}, "run_times": {"this_property": ["Our DFT code, r²SCAN single point (32 atoms, 24 k-points): 11 s on 4 vCPUs (AMD EPYC).", "Our DFT code, HSE06 single point with band energies (32 atoms, 12 k-points, bands at 4 k-points): 3.3 min on 16 vCPUs (AMD EPYC).", "Our DFT code, r²SCAN single point with band energies (32 atoms, 54 k-points, bands at 4 k-points): 13 s on 16 vCPUs (Intel Xeon).", "Our DFT code, r²SCAN DFPT Γ-point phonons, permittivity and Born charges with their ground state (32 atoms, 24 k-points, further k-points of its own for the field's response): 65 s on 16 vCPUs (AMD EPYC).", "pydefect, finite-size charge corrections, 42 runs: 2 to 4 s each on 4 vCPUs, summing to 1.7 min.", "Its runs, timed or not, include those on the perfect crystal, and the semilocal search for the defect's structures."]}}